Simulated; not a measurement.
{"film": "hydrogenated amorphous silicon, with 10% H", "guest": "Ir", "charge": "0", "method": "Plane-wave PAW DFT in our DFT code, at Γ, in fixed periodic cells with one added atom of the guest. Many starts were proposed by a learned potential, and r²SCAN found every structure here, with a cutoff of 330 eV, coarse grids and a held total spin. Energies are single points at those structures, with a free spin and the program's search for lower electronic states, in r²SCAN, r²SCAN+rVV10 and PBEsol at 570 eV, and in HSE06 and DD-PBE0 at 510 eV. (The cutoffs are smooth, and the program's warnings quote their upper ends, 10% higher.) Another method may prefer another site, spin or path than r²SCAN's. DD-PBE0 is PBE0 with 1/ε∞ of exact exchange, here 0.09. A full shell with a wide gap was tested for a magnetic state only in r²SCAN. There is no spin–orbit coupling, and no thermal or zero-point term. A cell's highest filled and lowest empty Kohn–Sham levels are given where they lie at the guest, shifted for its images, which can put them outside the gap.", "cells": "The film is modelled by 6 periodic cells, with no surface, which were chosen from 20 for a low energy, a wide gap and few dangling bonds. First learned NEP potentials quenched them from the melt at a median rate of about 20 K/ps and a chosen density, with springs against gas molecules, and the learned PET-MAD-S 1.6 annealed those. r²SCAN, in an earlier build of our DFT code, then aged each by keeping whichever of over 100 local disturbances lowered it, and r²SCAN+rVV10 relaxed it to zero stress. This record uses 3 of them.", "check_against_measurements": "This has only loose comparisons, with trap-limited diffusion in amorphous silicon without hydrogen. r²SCAN's barriers of Cu⁺, Ag⁺ and Li⁺ are 9%, 27% and 41% under those, and neutral Au's is 29% over. In the method's main check, which it missed, singly charged ions' barriers in SiO₂ and As₂Se₃ were about a quarter too low.", "known_errors": "Cells' barriers scatter by a median 21% of their mean. A missed chain leaves a barrier too high, and a missed site too low. Searched twice as hard from another seed, 11 barriers under 2.8 eV moved by a mean of 7% (37% at worst). Higher ones are usually too high: 11 moved by a mean of 12% (39% at worst), mostly downwards. The RPA, at r²SCAN's structures, differed from 113 full shells' barriers by a mean of 4%, and VASP's r²SCAN from 14 barriers by 1%. In cells four times as large, 9 barriers at charge +1 moved by a mean of 1.4%, and 3 other saddles weren't found again. Real films have rarer and deeper traps, and other defects, than a few small cells do.", "film_alone": {"atoms_in_a_cell": {"H": 12, "Si": 108}, "density_g_per_cm3": 2.16, "r²SCAN_permittivity_at_Γ_as_a_median_of_three_cells": {"static": 11.52, "optical": 11.04}, "gap_at_Γ_eV": {"r²SCAN": 1.27, "r²SCAN+rVV10": 1.26, "PBEsol": 1.04, "HSE06": 1.65, "DD-PBE0": 1.51}}, "definitions": "A cell's barrier is the highest top on the lowest chain of hops found that takes the guest from its lowest site to a site at least 10 Å away, and counts from the lowest site. The search, in r²SCAN, pulled the guest from the low sites in many directions, ran elastic bands between some of them, converged the saddles that mattered, and relaxed to both sides of each. The other methods were run only at the first site and r²SCAN's one or two highest tops, so they can miss their own highest. It's that atom's own barrier, with no field and no other defect. The charge is the whole cell's, and the barrier has no correction for its images. The film's strain energy is that of its atoms as they stand, with the guest taken away, over the untouched film. Its lasting change compares the last site with the first, each emptied and relaxed. Two of the film's atoms count as bonded up to 0.33 Å over their covalent radii's sum, unless both are Si, Ge, B or P and they share two or more N, O or C neighbours. A bond is listed as broken or made only if their distance also changes by over 0.5 Å, and a metal's contacts with metals, Si or Ge aren't listed.", "this_charge's_mean_energy_over_the_stablest_at_mid-gap_eV": {"HSE06": 0.01}, "methods_spread_percent_of_r²SCAN's": 11, "methods_agree_on_the_cells'_order": true, "rates": {"about": "log₁₀ of the rate a second of such a move, from each method's mean barrier, with an assumed prefactor of 10¹³ a second, no field, and the film and the charge unchanged. An error of 0.2 eV is 1.5 powers of ten at 400 °C.", "100 °C": {"r²SCAN": -17.9, "r²SCAN+rVV10": -18.2, "PBEsol": -15.2, "HSE06": -18.6, "DD-PBE0": -17.0, "r²SCAN's_slowest_and_fastest_cells": [-26.5, -9.2]}, "400 °C": {"r²SCAN": -4.1, "r²SCAN+rVV10": -4.3, "PBEsol": -2.6, "HSE06": -4.5, "DD-PBE0": -3.6, "r²SCAN's_slowest_and_fastest_cells": [-8.9, 0.7]}}, "by_cell": {"cell 1": {"search": "156 pulls and 11 bands met 99 sites and 3 converged saddles, in 10,292 force calls, of which the last 4,324 gained little or nothing.", "r²SCAN": {"lowest_site": {"film's_bonds_changed": {"broken": {"Si–Si": 2}}, "neighbours_Å": "Si 2.23, Si 2.35, Si 2.37, Si 2.39, Si 2.62, Si 2.80", "cell's_moment_μB": 1.0, "guest's_Hirshfeld_moment_μB": 0.16, "film's_strain_energy_eV": 2.04, "atoms_within_3.6_Å_of_the_guest_xyz": "Si 0.01 -0.96 2.02; Si -0.05 1.78 1.53; Si 1.92 -0.48 -1.30; Si -2.37 -0.10 -0.25; Si -1.30 -0.60 -2.19; Si 0.23 -2.25 -1.65"}, "highest_top": {"distance_from_the_lowest_site_Å": 4.3, "film's_bonds_changed_since_then": {"broken": {"Si–Si": 2}, "made": {"Si–Si": 3}}, "neighbours_Å": "Si 2.30, Si 2.34, Si 2.35, Si 2.39, Si 2.50, Si 2.66, Si 2.89", "cell's_moment_μB": 1.0, "guest's_Hirshfeld_moment_μB": 0.18, "film's_strain_energy_eV": 3.3, "atoms_within_3.6_Å_of_the_guest_xyz": "Si -0.64 -1.10 1.91; Si 1.01 -1.96 -0.80; Si 1.59 1.48 0.90; Si -1.81 1.16 1.05; Si -2.29 0.10 -1.00; Si 1.18 -0.08 -2.38; Si 1.47 2.09 -1.35; Si -2.28 -2.38 -0.74"}, "hops": [{"top_eV": 1.74, "top_is": "the highest point of a pull or a band, as no saddle converged", "neighbours_at_the_top_Å": "Si 2.29, Si 2.40, Si 2.45, Si 2.47, Si 2.54, Si 2.56, Si 2.74", "next_site_eV": 0.96, "neighbours_there_Å": "Si 2.40, Si 2.41, Si 2.46, Si 2.46, Si 2.49, Si 2.55, Si 2.58", "guest_moves_Å": 2.3, "film's_largest_move_Å": 0.8, "lesser_sites_passed": 2}, {"top_eV": 2.31, "neighbours_at_the_top_Å": "Si 2.30, Si 2.34, Si 2.35, Si 2.39, Si 2.50, Si 2.66, Si 2.89", "next_site_eV": 1.26, "neighbours_there_Å": "Si 2.27, Si 2.31, Si 2.34, Si 2.47, Si 2.56", "guest_moves_Å": 3.8, "film's_largest_move_Å": 0.7, "lesser_sites_passed": 3}, {"top_eV": 1.73, "top_is": "the highest point of a pull or a band, as no saddle converged", "neighbours_at_the_top_Å": "Si 2.27, Si 2.31, Si 2.33, Si 2.54, Si 2.90, Si 3.04", "next_site_eV": 1.33, "neighbours_there_Å": "Si 2.29, Si 2.37, Si 2.38, Si 2.40, Si 2.56, Si 2.83", "guest_moves_Å": 0.9, "film's_largest_move_Å": 0.6}, {"top_eV": 1.74, "top_is": "the highest point of a pull or a band, as no saddle converged", "neighbours_at_the_top_Å": "Si 2.30, Si 2.36, Si 2.36, Si 2.43, Si 2.59, Si 2.77", "next_site_eV": 0.89, "neighbours_there_Å": "Si 2.31, Si 2.35, Si 2.40, Si 2.42, Si 2.51, Si 2.60, Si 2.92", "guest_moves_Å": 1.5, "film's_largest_move_Å": 0.8}, {"top_eV": 2.24, "top_is": "the highest point of a pull or a band, as no saddle converged", "neighbours_at_the_top_Å": "Si 2.27, Si 2.41, Si 2.46, Si 2.48, Si 2.55, Si 2.64, Si 2.69", "next_site_eV": 1.18, "neighbours_there_Å": "Si 2.26, Si 2.34, Si 2.36, Si 2.46, Si 2.47, Si 2.65", "guest_moves_Å": 2.4, "film's_largest_move_Å": 1.1, "lesser_sites_passed": 1}, {"top_eV": 2.06, "top_is": "the highest point of a pull or a band, as no saddle converged", "neighbours_at_the_top_Å": "Si 2.28, Si 2.34, Si 2.37, Si 2.46, Si 2.50", "next_site_eV": 1.37, "neighbours_there_Å": "Si 2.37, Si 2.43, Si 2.44, Si 2.44, Si 2.52, Si 2.56", "guest_moves_Å": 1.3, "film's_largest_move_Å": 1.5}], "film's_bonds_changed_at_the_end": {"broken": {"Si–Si": 3}, "made": {"Si–Si": 2}}, "lasting_change_in_the_film_eV": 2.48}}, "cell 2": {"search": "9 paths that a learned potential proposed, 259 pulls (60 of them drawing together atoms of the film that had lost a bond) and 19 bands met 179 sites and 3 converged saddles, in 23,056 force calls, of which the last 8,558 gained little or nothing.", "r²SCAN": {"lowest_site": {"film's_bonds_changed": {"broken": {"Si–Si": 5}, "made": {"Si–Si": 4}}, "neighbours_Å": "Si 2.33, Si 2.34, Si 2.37, Si 2.42, Si 2.46, Si 2.53", "cell's_moment_μB": 1.0, "guest's_Hirshfeld_moment_μB": 0.31, "film's_strain_energy_eV": 1.12, "atoms_within_3.6_Å_of_the_guest_xyz": "Si -1.28 -0.57 1.86; Si -2.26 0.52 -0.32; Si 0.24 -2.29 -0.52; Si 1.06 0.48 2.13; Si 0.95 2.24 0.38; Si -0.51 0.12 -2.48"}, "highest_top": {"distance_from_the_lowest_site_Å": 9.8, "film's_bonds_changed_since_then": {"broken": {"Si–Si": 5}, "made": {"Si–Si": 4}}, "neighbours_Å": "Si 2.23, Si 2.29, Si 2.31, Si 2.40", "cell's_moment_μB": 1.0, "guest's_Hirshfeld_moment_μB": 0.25, "film's_strain_energy_eV": 2.47, "atoms_within_3.6_Å_of_the_guest_xyz": "Si 0.92 1.98 -0.43; Si 0.08 1.29 1.89; Si 2.27 -0.39 -0.27; Si -2.07 -1.21 -0.12; Si -0.51 -0.73 2.86; Si 2.14 -0.81 -2.58; Si 2.21 -2.55 0.70"}, "hops": [{"top_eV": 1.99, "top_is": "the highest point of a pull or a band, as no saddle converged", "neighbours_at_the_top_Å": "Si 2.33, Si 2.38, Si 2.39, Si 2.50, Si 2.53, Si 2.84, Si 2.94", "next_site_eV": 1.29, "neighbours_there_Å": "Si 2.28, Si 2.35, Si 2.37, Si 2.39, Si 2.44, Si 2.46", "guest_moves_Å": 0.1, "film's_largest_move_Å": 1.0, "lesser_sites_passed": 1}, {"top_eV": 2.52, "top_is": "the highest point of a pull or a band, as no saddle converged", "neighbours_at_the_top_Å": "Si 2.26, Si 2.29, Si 2.34, Si 2.42, Si 2.46", "next_site_eV": 1.85, "neighbours_there_Å": "Si 2.33, Si 2.35, Si 2.36, Si 2.40, Si 2.41, Si 2.58, Si 3.10", "guest_moves_Å": 1.5, "film's_largest_move_Å": 1.4}, {"top_eV": 2.57, "top_is": "the highest point of a pull or a band, as no saddle converged", "neighbours_at_the_top_Å": "Si 2.35, Si 2.37, Si 2.40, Si 2.40, Si 2.49, Si 2.55, Si 2.96", "next_site_eV": 1.03, "neighbours_there_Å": "Si 2.35, Si 2.37, Si 2.37, Si 2.38, Si 2.43, Si 2.46", "guest_moves_Å": 2.7, "film's_largest_move_Å": 1.0, "lesser_sites_passed": 4}, {"top_eV": 2.62, "top_is": "the highest point of a pull or a band, as no saddle converged", "neighbours_at_the_top_Å": "Si 2.29, Si 2.31, Si 2.38, Si 2.39, Si 2.39", "next_site_eV": 1.91, "neighbours_there_Å": "Si 2.35, Si 2.38, Si 2.38, Si 2.39, Si 2.47, Si 2.56, Si 2.71", "guest_moves_Å": 3.3, "film's_largest_move_Å": 1.4, "lesser_sites_passed": 3}, {"top_eV": 2.66, "top_is": "the highest point of a pull or a band, as no saddle converged", "neighbours_at_the_top_Å": "Si 2.25, Si 2.27, Si 2.31, Si 2.33", "next_site_eV": 1.95, "neighbours_there_Å": "Si 2.32, Si 2.35, Si 2.36, Si 2.43, Si 2.61, Si 2.66", "guest_moves_Å": 2.1, "film's_largest_move_Å": 0.4}, {"top_eV": 2.92, "neighbours_at_the_top_Å": "Si 2.23, Si 2.29, Si 2.31, Si 2.40", "next_site_eV": 2.39, "neighbours_there_Å": "Si 2.33, Si 2.39, Si 2.39, Si 2.41, Si 2.42, Si 2.56, Si 2.84", "guest_moves_Å": 4.0, "film's_largest_move_Å": 1.6, "lesser_sites_passed": 2}], "film's_bonds_changed_at_the_end": {"broken": {"Si–Si": 5}, "made": {"Si–Si": 5}}, "lasting_change_in_the_film_eV": 1.1}}, "cell 3": {"search": "102 pulls and 7 bands met 102 sites and 2 converged saddles, in 6,313 force calls, of which the last 4,308 gained little or nothing.", "r²SCAN": {"first_site": {"film's_bonds_changed": {"broken": {"Si–Si": 1}}, "neighbours_Å": "Si 2.30, Si 2.37, Si 2.39, Si 2.42, Si 2.45, Si 2.60, Si 2.62", "cell's_moment_μB": 1.0, "guest's_Hirshfeld_moment_μB": 0.07, "film's_strain_energy_eV": 1.23, "atoms_within_3.6_Å_of_the_guest_xyz": "Si -0.58 -1.52 -1.62; Si 2.18 -0.83 0.44; Si -0.13 -0.51 2.34; Si -1.91 0.93 1.15; Si -0.81 2.15 -0.85; Si 1.70 -0.62 -1.86; Si -2.36 -1.12 0.11; H 2.33 -2.31 0.66"}, "highest_top": {"distance_from_the_lowest_site_Å": 5.4, "film's_bonds_changed_since_then": {"made": {"Si–Si": 1}}, "neighbours_Å": "Si 2.31, Si 2.34, Si 2.38, Si 2.48, Si 2.60, Si 2.86, Si 3.11", "cell's_moment_μB": 1.0, "guest's_Hirshfeld_moment_μB": 0.29, "film's_strain_energy_eV": 0.01, "atoms_within_3.6_Å_of_the_guest_xyz": "Si 1.29 -1.10 1.56; Si -0.43 -1.39 -1.84; Si -0.15 1.48 1.86; Si 0.85 0.76 -2.21; Si 0.15 -2.59 0.18; Si -2.57 -0.85 -0.92; Si 2.00 2.28 -0.71; Si -2.12 2.28 0.69; Si -2.70 -1.60 1.40; H 1.21 -1.16 3.06"}, "hops": [{"top_eV": 1.6, "neighbours_at_the_top_Å": "Si 2.29, Si 2.36, Si 2.45, Si 2.54, Si 2.57", "next_site_eV": 0.5, "neighbours_there_Å": "Si 2.31, Si 2.39, Si 2.40, Si 2.48, Si 2.56, Si 2.70, Si 2.76", "guest_moves_Å": 3.3, "film's_largest_move_Å": 0.8, "lesser_sites_passed": 1}, {"top_eV": 1.03, "top_is": "the highest point of a pull or a band, as no saddle converged", "neighbours_at_the_top_Å": "Si 2.32, Si 2.35, Si 2.35, Si 2.47, Si 2.54, Si 2.71", "next_site_eV": 0.29, "neighbours_there_Å": "Si 2.36, Si 2.37, Si 2.48, Si 2.51, Si 2.51, Si 2.57, Si 2.59", "guest_moves_Å": 2.0, "film's_largest_move_Å": 0.5, "lesser_sites_passed": 1}, {"top_eV": 1.64, "top_is": "the highest point of a pull or a band, as no saddle converged", "neighbours_at_the_top_Å": "Si 2.31, Si 2.34, Si 2.38, Si 2.48, Si 2.60, Si 2.86, Si 3.11", "next_site_eV": 1.04, "neighbours_there_Å": "Si 2.36, Si 2.36, Si 2.38, Si 2.41, Si 2.46, Si 2.62, Si 2.83", "guest_moves_Å": 3.1, "film's_largest_move_Å": 1.0, "lesser_sites_passed": 1}, {"top_eV": 1.64, "neighbours_at_the_top_Å": "Si 2.32, Si 2.33, Si 2.34, Si 2.45, Si 2.48, Si 2.70", "next_site_eV": 0.7, "neighbours_there_Å": "Si 2.32, Si 2.38, Si 2.38, Si 2.46, Si 2.49, Si 2.60", "guest_moves_Å": 2.1, "film's_largest_move_Å": 0.9, "lesser_sites_passed": 1}, {"top_eV": 1.25, "top_is": "the highest point of a pull or a band, as no saddle converged", "neighbours_at_the_top_Å": "Si 2.32, Si 2.34, Si 2.36, Si 2.38, Si 2.40", "next_site_eV": 1.09, "neighbours_there_Å": "Si 2.32, Si 2.35, Si 2.36, Si 2.42, Si 2.54, Si 2.64", "guest_moves_Å": 2.0, "film's_largest_move_Å": 0.6}], "film's_bonds_changed_at_the_end": {"broken": {"Si–Si": 1}, "made": {"Si–Si": 1}}, "lasting_change_in_the_film_eV": 0.0}}}, "doubts": ["Some of these results are doubtful; see the notes after them."], "notes_on_the_results": {"doubts": ["In cell 1 the guest leaves the film damaged, so a lower way probably exists, which may be a collective one.", "In cell 2 the guest leaves the film damaged, so a lower way probably exists, which may be a collective one.", "The highest top in cell 3 is the highest point of a pull or a band, as no saddle converged, so it's rough, and more often too high than too low."]}, "run_times": ["further relaxations at one charge, in r²SCAN at the searches' cutoff, in our DFT code, 3 runs (121 atoms): 248 to 272 s each on one H100.", "a stretch of the search for hops, in r²SCAN at the searches' cutoff, in our DFT code, 4 runs (121 atoms): 1,388 to 2,229 s each on one H100.", "single points in r²SCAN, with the search for lower states, in our DFT code, 12 runs (120 to 121 atoms): 107 to 934 s each on 8 vCPUs (AMD EPYC 9755).", "single points in r²SCAN, then r²SCAN+rVV10, then PBEsol, with the search for lower states, in our DFT code, 8 runs (121 atoms): 219 to 407 s each on 8 vCPUs (AMD EPYC 9755).", "single points in HSE06, then DD-PBE0, with the search for lower states, in our DFT code, 6 runs (121 atoms): 23 to 26 s each on one H100.", "single points in HSE06, then DD-PBE0, with the search for lower states, in our DFT code, 2 runs (121 atoms): 676 to 746 s each on 16 vCPUs (AMD EPYC 9755).", "relaxations of the film with the guest taken out, in r²SCAN at the searches' cutoff, in our DFT code, 3 runs (120 atoms): 1,127 to 1,989 s each on 4 vCPUs (AMD EPYC 9755).", "searches for saddles and their ends with a learned potential, and not DFT, 2 runs (121 atoms): 200 to 342 s each on one shared H100.", "saddles from proposed paths, in r²SCAN at the searches' cutoff, in our DFT code (121 atoms): 905 s on one H100.", "bands that could complete a lower chain, in r²SCAN at the searches' cutoff, in our DFT code (121 atoms): 122 s on one H100."]}